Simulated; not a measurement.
{"material": "amorphous SiO₂/largely crystalline HfO₂ with an oxide layer of 75% Ba and 25% Rb", "family": "dipole layers between amorphous silica and largely crystalline hafnia", "design": {"dopant": "Ba", "codopant": "Rb", "share": 25}, "added_cations_1e14_per_cm2": {"Ba": 5.44, "Rb": 1.81}, "method": "Learned potentials made this structure. NEP89 quenched the two films, and PET-MAD relaxed them, and then, with every mass set to 25 u, melted the middle of the stack at 5000 K, held it at 3200 K for 4.5 ps, cooled it to 1400 K in 9 ps and then to 100 K, and relaxed it. r²SCAN at 500 eV (PAW, Γ point, dipole correction) then relaxed it for up to 12 steps, towards 0.12 eV/Å. Atoms tagged 0 stayed where the potentials put them, and those tagged 2 moved as one body. The undoped stacks' and crystalline oxides' values were calculated beforehand in the DFT code, with the same PAW files. A threshold shift is the vacuum step of a blank, which is the same stack with a layer of HfO₂, less this stack's.", "check_against_measurements": "This method missed its check: for six elements, differences between mean shifts were 0.32 V off, where 0.25 was allowed and predicting no change gives 0.44. That supports a large change's direction, and not its size. The other quantities are unchecked. No measured shift was compared for Ba. No measured shift was compared for Rb.", "limits": "There is no silicon channel, gate metal or fixed charge, and the layer was put at the interface by hand. The potentials have no explicit long-range electrostatics. PET-MAD's energies favour large dipoles more than r²SCAN's do, so it probably exaggerates differences between layers. The slab's free faces can set its gap. The melt's height is fixed by an assumed volume for each oxide, which the added thickness mostly repeats.", "note": "This is one small glass. Its step scatters from glass to glass by 0.6 to 1.2 V, depending on the layer, so only the mean of many is a prediction. A state's shares are as the DFT code divides it among the atoms, and another division would give other shares.", "zero_of_the_shifts": "The blank only adds HfO₂ to HfO₂, which should shift nothing, yet its vacuum step lies 0.26 ± 0.05 V from that of the stack with no layer, for an unknown cause. So the zero of these shifts is unsure by about that much, and those from the blank were mostly more negative than the measured ones.", "threshold_shift_of_all_cells_V": {"mean": -1.419, "standard_error": 0.091, "cells": 123, "mean_from_the_stack_with_no_layer": -1.155}, "r2SCAN": {"vacuum_step_hafnia_less_silica_eV": -1.047, "slab_gap_eV": 3.687, "highest_filled_state_shares": {"O": 0.94, "Si": 0.0, "Hf": 0.02, "Rb": 0.02, "Ba": 0.02}, "lowest_empty_state_shares": {"O": 0.48, "Si": 0.01, "Hf": 0.24, "Rb": 0.01, "Ba": 0.27}, "threshold_shift_V": 0.5, "largest_force_left_eV_per_angstrom": 0.08, "dopants": {"Ba": {"effective_coordination_number": 5.47, "oxygen_bond_angstrom": 2.672, "share_of_its_oxygens_on_Si": 0.52, "share_of_its_oxygens_on_Hf": 0.48}, "Rb": {"effective_coordination_number": 6.51, "oxygen_bond_angstrom": 2.895, "share_of_its_oxygens_on_Si": 0.83, "share_of_its_oxygens_on_Hf": 0.17}}, "Si_O_Si_bridges": 44, "oxygens_on_one_Si": 8, "O_O_bonds": 0}, "structure_from_the_learned_potentials": {"cell_angstrom": [10.5, 10.5, 30.0], "elements": "O O Si Si O O O O O Si O O O Si Si Si O O Si O Si O O Si O Si O Si O O O O O O O Si Si O Si O Si Si Si O O O Si Si O Si O O O O Si O O Si O O O O O O Si O O O O O Si O Hf O O O O Hf Hf Hf O O O O O Hf O Hf O Hf O O O O Hf Hf O O Hf O O O Hf Hf Hf O O O O Hf O O Hf O O Hf Hf O O O O O O O O Hf O Hf O O O O Hf O O O Hf Hf O Hf O O Hf O O O O Rb O O Ba O Ba Rb Ba Ba Ba Ba O", "tags": "010111000101001111101011001110110110000000100001010000011011101101010011221212221111212121112222121211121222112221121122122111121112122122211212111111111111111", "positions_angstrom": [[4.548, 9.423, 6.443], [9.69, 3.622, 9.576], [1.286, 8.733, 9.052], [0.902, 1.111, 10.182], [5.567, 9.527, 12.498], [3.884, 0.262, 10.665], [8.358, 1.677, 8.613], [8.595, 7.397, 7.906], [8.01, 4.345, 7.718], [4.311, 5.959, 10.428], [7.079, 8.586, 5.953], [10.258, 1.157, 11.286], [4.397, 6.359, 8.83], [4.321, 5.8, 7.333], [6.904, 5.42, 12.174], [4.207, 10.263, 12.219], [8.788, 8.528, 10.338], [8.075, 4.318, 11.681], [0.42, 6.256, 12.769], [0.946, 1.65, 8.595], [9.348, 7.386, 9.313], [2.76, 8.645, 8.364], [6.016, 1.304, 9.856], [3.316, 2.134, 14.067], [8.089, 6.135, 5.727], [7.242, 4.876, 6.374], [6.489, 5.115, 13.676], [4.402, 1.6, 9.904], [4.197, 1.119, 13.144], [6.336, 0.711, 5.471], [3.957, 7.304, 11.248], [3.075, 4.9, 10.716], [6.229, 2.314, 7.51], [4.119, 7.195, 14.043], [2.776, 3.395, 12.976], [0.662, 1.818, 6.984], [0.393, 9.435, 6.377], [3.767, 2.085, 8.445], [6.037, 2.273, 5.913], [2.039, 2.406, 6.408], [8.977, 3.139, 8.182], [6.831, 1.205, 8.511], [3.332, 7.619, 12.722], [0.237, 0.528, 6.078], [6.647, 10.227, 7.89], [4.456, 2.57, 5.772], [3.451, 2.866, 7.027], [8.655, 8.153, 11.938], [1.895, 8.942, 5.935], [2.982, 3.397, 11.349], [9.952, 2.892, 6.899], [6.951, 3.549, 5.401], [3.434, 4.455, 7.31], [9.718, 8.455, 5.784], [8.378, 7.651, 6.319], [4.446, 2.832, 10.944], [1.99, 2.278, 10.73], [3.227, 8.516, 6.79], [8.424, 9.307, 12.992], [10.165, 7.59, 12.276], [2.949, 9.234, 12.677], [3.613, 6.975, 6.463], [2.049, 1.368, 14.632], [5.733, 5.419, 11.024], [6.135, 9.835, 6.392], [8.868, 6.013, 9.964], [0.512, 7.299, 9.228], [1.98, 6.686, 12.772], [0.296, 9.447, 7.99], [5.799, 5.492, 6.767], [9.348, 4.7, 10.719], [1.323, 9.945, 10.174], [1.448, 0.104, 23.069], [5.283, 8.858, 22.59], [1.151, 8.556, 18.811], [0.08, 0.108, 24.542], [1.231, 3.563, 20.914], [9.285, 1.854, 24.169], [1.448, 7.104, 23.068], [9.285, 8.852, 24.172], [6.681, 1.872, 19.072], [8.855, 5.821, 19.417], [1.116, 2.194, 18.69], [7.495, 6.93, 16.899], [5.328, 7.107, 24.548], [7.683, 3.686, 19.24], [8.14, 0.104, 24.598], [5.055, 5.373, 20.471], [2.56, 1.854, 22.786], [10.404, 5.208, 20.504], [1.15, 5.375, 18.948], [9.236, 1.325, 18.72], [0.081, 7.107, 24.543], [8.14, 3.605, 24.596], [4.033, 8.853, 24.173], [6.697, 7.104, 23.074], [3.789, 7.084, 20.894], [0.033, 5.36, 22.585], [7.394, 7.197, 18.824], [7.808, 1.854, 22.786], [6.455, 0.097, 20.981], [9.193, 0.111, 20.889], [7.783, 0.03, 19.469], [1.448, 3.604, 23.068], [2.489, 7.078, 19.37], [8.14, 7.103, 24.599], [5.329, 0.106, 24.547], [7.809, 5.355, 22.785], [8.481, 3.666, 17.339], [2.568, 3.655, 19.259], [7.811, 8.854, 22.786], [5.329, 3.606, 24.548], [4.032, 5.354, 24.174], [6.354, 5.217, 18.83], [3.649, 5.39, 18.841], [4.033, 1.853, 24.175], [5.046, 1.88, 20.383], [6.381, 7.096, 20.773], [0.034, 8.859, 22.586], [5.282, 5.359, 22.591], [0.742, 3.891, 16.396], [0.08, 3.606, 24.541], [2.888, 3.605, 24.596], [8.864, 8.635, 19.285], [1.208, 0.118, 20.839], [0.021, 8.985, 20.432], [6.437, 3.698, 20.938], [6.698, 0.103, 23.075], [4.024, 0.147, 20.306], [3.842, 8.387, 18.716], [3.894, 3.648, 20.8], [2.888, 0.104, 24.597], [4.976, 8.883, 20.38], [0.033, 1.859, 22.584], [2.562, 8.855, 22.782], [6.402, 9.066, 18.864], [9.284, 5.354, 24.17], [6.696, 3.605, 23.074], [5.282, 1.86, 22.59], [10.128, 2.409, 17.079], [9.245, 3.464, 20.475], [2.887, 7.104, 24.596], [10.456, 1.73, 20.399], [2.56, 5.355, 22.784], [0.098, 5.794, 14.256], [9.83, 1.227, 15.642], [7.581, 6.937, 12.202], [7.443, 1.229, 12.155], [0.929, 7.095, 20.935], [4.168, 3.004, 15.124], [2.636, 5.125, 15.061], [3.922, 2.312, 18.675], [2.735, 0.12, 17.98], [10.276, 3.054, 13.64], [0.419, 10.246, 13.487], [9.96, 6.022, 16.789], [6.459, 8.13, 14.419], [6.231, 4.258, 15.994], [0.124, 5.032, 11.686]]}, "structure_after_r2SCAN": {"cell_angstrom": [10.5, 10.5, 30.0], "elements": "O O Si Si O O O O O Si O O O Si Si Si O O Si O Si O O Si O Si O Si O O O O O O O Si Si O Si O Si Si Si O O O Si Si O Si O O O O Si O O Si O O O O O O Si O O O O O Si O Hf O O O O Hf Hf Hf O O O O O Hf O Hf O Hf O O O O Hf Hf O O Hf O O O Hf Hf Hf O O O O Hf O O Hf O O Hf Hf O O O O O O O O Hf O Hf O O O O Hf O O O Hf Hf O Hf O O Hf O O O O Rb O O Ba O Ba Rb Ba Ba Ba Ba O", "tags": "010111000101001111101011001110110110000000100001010000011011101101010011221212221111212121112222121211121222112221121122122111121112122122211212111111111111111", "positions_angstrom": [[4.548, 9.423, 6.443], [9.728, 3.623, 9.539], [1.286, 8.733, 9.052], [0.868, 1.098, 10.154], [5.516, 9.572, 12.47], [3.853, 0.25, 10.615], [8.358, 1.677, 8.613], [8.595, 7.397, 7.906], [8.01, 4.345, 7.718], [4.307, 5.912, 10.402], [7.079, 8.586, 5.953], [10.179, 1.149, 11.204], [4.397, 6.359, 8.83], [4.321, 5.8, 7.333], [6.888, 5.401, 12.03], [4.138, 10.254, 12.174], [8.75, 8.558, 10.268], [8.09, 4.315, 11.608], [0.382, 6.265, 12.661], [0.946, 1.65, 8.595], [9.351, 7.398, 9.297], [2.76, 8.645, 8.364], [6.012, 1.321, 9.856], [3.122, 2.075, 14.04], [8.089, 6.135, 5.727], [7.242, 4.876, 6.374], [6.428, 5.114, 13.51], [4.397, 1.597, 9.898], [4.036, 1.095, 13.114], [6.336, 0.711, 5.471], [4.021, 7.231, 11.286], [3.057, 4.868, 10.698], [6.229, 2.314, 7.51], [4.001, 7.176, 14.068], [2.622, 3.352, 12.952], [0.662, 1.818, 6.984], [0.393, 9.435, 6.377], [3.767, 2.085, 8.445], [6.037, 2.273, 5.913], [2.039, 2.406, 6.408], [8.977, 3.139, 8.182], [6.831, 1.205, 8.511], [3.295, 7.589, 12.7], [0.237, 0.528, 6.078], [6.647, 10.227, 7.89], [4.456, 2.57, 5.772], [3.451, 2.866, 7.027], [8.572, 8.146, 11.848], [1.895, 8.942, 5.935], [2.928, 3.369, 11.34], [9.952, 2.892, 6.899], [6.951, 3.549, 5.401], [3.434, 4.455, 7.31], [9.718, 8.455, 5.784], [8.378, 7.651, 6.319], [4.401, 2.797, 10.978], [1.942, 2.25, 10.726], [3.227, 8.516, 6.79], [8.343, 9.277, 12.918], [10.084, 7.572, 12.175], [2.908, 9.194, 12.596], [3.613, 6.975, 6.463], [1.904, 1.24, 14.622], [5.746, 5.318, 10.87], [6.135, 9.835, 6.392], [8.861, 6.02, 9.922], [0.512, 7.299, 9.228], [1.926, 6.699, 12.683], [0.296, 9.447, 7.99], [5.799, 5.492, 6.767], [9.357, 4.708, 10.652], [1.304, 9.937, 10.178], [0.944, -0.149, 22.607], [4.779, 8.605, 22.128], [0.666, 8.271, 18.328], [-0.424, -0.145, 24.08], [0.764, 3.298, 20.444], [8.781, 1.601, 23.707], [0.943, 6.851, 22.606], [8.781, 8.599, 23.71], [6.221, 1.636, 18.63], [8.39, 5.592, 19.058], [0.678, 1.881, 18.268], [7.11, 6.698, 16.542], [4.824, 6.854, 24.086], [7.23, 3.434, 18.842], [7.636, -0.149, 24.135], [4.565, 5.117, 20.011], [2.056, 1.601, 22.323], [9.949, 4.946, 20.075], [0.689, 5.136, 18.525], [8.775, 1.08, 18.264], [-0.424, 6.854, 24.08], [7.636, 3.352, 24.134], [3.528, 8.6, 23.711], [6.192, 6.851, 22.612], [3.31, 6.826, 20.441], [-0.471, 5.107, 22.123], [6.947, 6.964, 18.463], [7.304, 1.601, 22.324], [5.967, -0.152, 20.515], [8.717, -0.136, 20.438], [7.316, -0.208, 19.025], [0.944, 3.351, 22.606], [2.027, 6.826, 18.925], [7.635, 6.85, 24.137], [4.824, -0.147, 24.084], [7.305, 5.102, 22.323], [8.118, 3.485, 16.98], [2.087, 3.393, 18.76], [7.306, 8.6, 22.324], [4.824, 3.353, 24.086], [3.528, 5.101, 23.712], [5.909, 4.986, 18.418], [3.184, 5.149, 18.327], [3.529, 1.6, 23.713], [4.561, 1.631, 19.91], [5.894, 6.856, 20.338], [-0.471, 8.606, 22.123], [4.778, 5.106, 22.129], [0.439, 3.683, 16.148], [-0.424, 3.352, 24.078], [2.383, 3.352, 24.134], [8.404, 8.398, 18.843], [0.735, -0.149, 20.388], [-0.435, 8.731, 19.968], [5.943, 3.448, 20.488], [6.193, -0.15, 22.612], [3.546, -0.105, 19.822], [3.384, 8.113, 18.243], [3.401, 3.412, 20.312], [2.384, -0.149, 24.135], [4.494, 8.643, 19.914], [-0.471, 1.606, 22.121], [2.057, 8.602, 22.32], [5.94, 8.823, 18.413], [8.78, 5.101, 23.708], [6.192, 3.352, 22.612], [4.777, 1.606, 22.128], [9.73, 2.216, 16.7], [8.784, 3.201, 20.048], [2.383, 6.851, 24.133], [9.991, 1.464, 19.956], [2.056, 5.102, 22.322], [0.022, 5.79, 14.13], [9.477, 1.09, 15.205], [7.494, 6.939, 12.058], [7.33, 1.247, 12.282], [0.464, 6.85, 20.483], [3.926, 2.969, 15.094], [2.439, 5.109, 15.09], [3.457, 2.056, 18.216], [2.321, -0.118, 17.439], [10.221, 3.023, 13.406], [0.309, 10.18, 13.281], [9.58, 5.86, 16.494], [6.382, 8.097, 14.344], [5.948, 4.285, 15.747], [0.149, 5.042, 11.58]]}, "run_times": ["melt and quench of 2 cells with the learned potential PET-MAD, 64 runs (159 atoms): 1,761 to 6,635 s each on 4 vCPUs (AMD EPYC, Intel Xeon).", "r²SCAN relaxation, 123 runs (159 atoms): 126 to 4,817 s each on 16 vCPUs (AMD EPYC, Intel Xeon).", "HSE06 single point, 4 runs (159 atoms): 655 to 1,001 s each on 16 vCPUs (Intel Xeon)."]}